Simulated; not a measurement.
{"reaction": "SnCl2(CO) → SnCl2 + CO", "what": "Loss of CO from carbonyldichlorotin as a neutral molecule, in the gas", "ligands": {"CO": "carbonyl"}, "about": "Each species is calculated as one uncharged molecule in vacuum, in its lowest form found, whatever its form in a real solid, liquid or vapour. Molecules are chosen to fill series, and some have never been made.", "series": ["Loss of CO from MCl2(CO) as a neutral molecule, in the gas", "Loss of L from SnCl2L as a neutral molecule, in the gas"], "method": {"program": "The DFT code, in Gaussian basis sets, with all electrons and scalar relativity (X2C).", "structures": "Shapes, conformers and spins were searched with the learned potential OrbMol-v2. The lowest few of each spin were then relaxed in PBE0-D3(BJ), which also gave the harmonic vibrations. That used x2c-TZVPPall on C and H, and the energies' basis on other atoms.", "energies": "Single points on those structures, each with a search for lower electronic states, in x2c-TZVPPall (quadruple zeta from K on) with added diffuse functions, and with no counterpoise correction. Open shells are unrestricted, and so is a singlet where that lowers it. Each species has the spin that is lowest in ωB97M-V, which is the main method. ωB97M(2) is a double hybrid.", "CCSD(T)": "On restricted Hartree–Fock orbitals, in x2c-TZVPPall, plus MP2's change on going to x2c-QZVPPall with added diffuse functions. Hf to Hg instead have cc-pwCVTZ-PP and cc-pwCVQZ-PP, with core potentials. The valence is correlated, with any shells just under it, and the rest is frozen. It isn't extrapolated to a complete basis.", "thermal_terms": "An ideal gas at 1 bar, of rigid rotors with PBE0-D3(BJ)'s unscaled harmonic vibrations. The entropy of modes under about 100 cm⁻¹ is damped by Grimme's formula. Only one conformer counts, so entropies and free energies of floppy molecules are rough. All the methods share these terms, and the spin–orbit shift.", "charges_and_bond_orders": "Intrinsic charges and spin populations come from the DFT code's own form of intrinsic atomic orbitals, and bond orders are Wiberg–Mayer indices in similar orbitals.", "spin_orbit_coupling": "Its shift is that of self-consistent two-component PBE0, in a triple-zeta basis with spin–orbit core potentials on heavy atoms. A light degenerate radical has its first-order lowering instead, and a free F, Cl or Br atom has its hydride's shift plus that lowering (an atom's from the DFT code's built-in PBE atom)."}, "check_against_measurements": "This reaction counts as unchecked, as the check had too few cases like it. On 25 measured binding enthalpies of neutral ligands (mostly CO on transition metals, and amines and ethers on group 13), ωB97M-V is off by a mean of 13 kJ/mol (12%), and misses the marks that were set beforehand.", "check_of_the_search": "Of 139 random reactions that were searched again, with 2.5 times the effort and other random starts, 0 of 263 species and 2 of 32 saddles came out over 4 kJ/mol lower. The largest fall in a barrier was 41 kJ/mol (13%). The reaction enthalpies moved by a mean of 0.1 kJ/mol (0.04%). That leaves out 1 whose repeat hadn't ended.", "products_less_reactants": {"enthalpy_at_298_K_kJ_per_mol": {"ωB97M-V": 15.8, "PBE0-D3(BJ)": 19.2, "r²SCAN-D4": 18.4, "ωB97M(2)": 15.2, "CCSD(T)": 13.2}, "agreement": "The 5 values agree on its sign. They span 6 kJ/mol, or 38% of ωB97M-V's.", "its_parts_kJ_per_mol": {"ωB97M-V electronic energy": 20.3, "spin–orbit shift": -0.2, "PBE0-D3(BJ) zero-point energy": -3.5, "heating to 298 K": -0.7}, "PBE0-D3(BJ)_entropy_at_298_K_J_per_mol_K": 118, "ωB97M-V_Gibbs_energy_at_1_bar_kJ_per_mol": {"298 K": -19, "500 K": -45, "700 K": -71}, "D3(BJ)_dispersion's_part_of_PBE0's_value_kJ_per_mol": 6.8}, "the_broken_bond_in_PBE0-D3(BJ)": {"ligand": "CO", "binds": "not bonded to the centre", "distances_Å": {"Sn–C": 2.808}, "bond_order": 0.25, "ligand's_intrinsic_charge_e": 0.11, "ligand's_Bader_charge_e": 0.02, "electronic_energy_to_part_the_unrelaxed_fragments_kJ_per_mol": 24, "their_relaxation_afterwards_kJ_per_mol": {"the rest": -1, "the ligand": 0}}, "ceilings_on_the_rate": {"method": "A rough ceiling, as no path was searched: the equilibrium constant, times the rate at which the two products would rejoin if every collision of hard spheres 5 Å across did so, and at most kT/h. A barrier to rejoining, a change of spin or the need to line up makes the real rate lower, perhaps by powers of ten. It's the forward rate alone, in the high-pressure limit, so a small molecule at a reactor's pressure can be far slower, and a surface far faster. The rates aren't checked against measurements, and an error of 10 kJ/mol changes one 8-fold at 300 °C. The methods share their entropies, whose error can be tenfold too, and isn't in the spread.", "200 °C": "In every method it's at the cap that kT/h sets, 10^13.0 per s, so the energies don't limit it.", "300 °C": "In every method it's at the cap that kT/h sets, 10^13.1 per s, so the energies don't limit it.", "400 °C": "In every method it's at the cap that kT/h sets, 10^13.1 per s, so the energies don't limit it."}, "species": [{"species": "SnCl2(CO)", "name": "carbonyldichlorotin", "formula": "CCl2OSn", "spin": "singlet", "starts_relaxed": {"by the learned potential": 32, "by DFT, until clearly higher": 4}, "in_PBE0-D3(BJ)": {"bonds_to_the_centre": [{"ligand": "Cl", "count": 2, "distances_Å": {"Sn–Cl": 2.386}, "bond_order": 0.86, "relaxed_force_constant_N_per_m": 170, "ligand's_intrinsic_charge_e": -0.42}, {"ligand": "CO", "count": 1, "binds": "not bonded to the centre", "distances_Å": {"Sn–C": 2.808}, "bond_order": 0.25, "ligand's_intrinsic_charge_e": 0.11}], "angles_degrees": {"Cl–Sn–Cl": [98]}, "centre's_charge_e": {"intrinsic": 0.73, "Bader": 1.22}, "dipole_moment_D": 3.47, "highest_filled_level_eV": -7.79, "orbital_gap_eV": 5.41, "zero_point_energy_kJ_per_mol": 21.8, "entropy_at_298_K_J_per_mol_K": 385, "strongest_harmonic_infrared_bands_[cm⁻¹,km/mol]": [[111, 12], [193, 2], [326, 91], [344, 46], [2274, 88]], "atoms_Å": "Sn 0.000 0.000 0.000; Cl 1.533 -1.706 0.655; Cl -1.012 -1.149 -1.829; C -1.757 -1.654 1.435; O -2.349 -2.509 1.849"}}, {"species": "SnCl2", "name": "tin dichloride", "formula": "Cl2Sn", "spin": "singlet", "spins_tried": ["singlet", "triplet"], "starts_relaxed": {"by the learned potential": 14, "by DFT, until clearly higher": 6}, "in_PBE0-D3(BJ)": {"bonds_to_the_centre": [{"ligand": "Cl", "count": 2, "distances_Å": {"Sn–Cl": 2.364}, "bond_order": 0.95, "relaxed_force_constant_N_per_m": 193, "ligand's_intrinsic_charge_e": -0.39}], "angles_degrees": {"Cl–Sn–Cl": [98]}, "centre's_charge_e": {"intrinsic": 0.79, "Bader": 1.21}, "dipole_moment_D": 3.18, "highest_filled_level_eV": -8.05, "orbital_gap_eV": 4.89, "zero_point_energy_kJ_per_mol": 4.9, "entropy_at_298_K_J_per_mol_K": 305, "strongest_harmonic_infrared_bands_[cm⁻¹,km/mol]": [[120, 3], [339, 99], [357, 48]], "atoms_Å": "Sn 0.000 0.000 0.000; Cl -2.146 -0.925 0.359; Cl 0.854 -1.678 -1.430"}}, {"species": "CO", "name": "carbon monoxide", "formula": "CO", "smiles": "[C-]#[O+]", "spin": "singlet"}], "notes_on_the_results": {"remarks": ["In the lowest form found, CO is only loosely held, over 1.3 times the sum of the covalent radii from the centre."]}, "run_times": ["search over shapes, conformers and spins, with the learned potential OrbMol-v2, 3 runs (2 to 5 atoms): 10 to 30 s each on 4 vCPUs (AMD EPYC, Intel Xeon).", "PBE0-D3(BJ) relaxations and vibrations, in the DFT code, 3 runs (2 to 5 atoms): 6 to 239 s each on 4 vCPUs (AMD EPYC).", "single points in four functionals, with PBE0's charges and bond orders, in the DFT code, 3 runs (2 to 5 atoms): 9 to 55 s each on 4 vCPUs (AMD EPYC).", "PBE0 single points without and with spin–orbit coupling, in the DFT code, 3 runs (2 to 5 atoms): 3 to 9 s each on 4 vCPUs (AMD EPYC).", "CCSD(T) in a triple-zeta basis, and MP2 in a quadruple-zeta one, in the DFT code, 2 runs (3 to 5 atoms): 8 to 36 s each on 8 vCPUs (AMD EPYC).", "CCSD(T) in a triple-zeta basis, and MP2 in a quadruple-zeta one, in the DFT code (2 atoms): 3 s on 4 vCPUs (AMD EPYC).", "PBE0-D3(BJ) single points of the two unrelaxed fragments, in the DFT code (3 atoms): 7 s on 4 vCPUs (AMD EPYC)."]}